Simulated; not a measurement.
{"formula": "Tl3PO4", "space_group": "P6_3", "property": "piezoelectric response", "method": {"name": "r²SCAN, from the Berry phases and stresses of strained cells, the Born charges and the vibrations at Γ, at 0 K", "program": "dft", "known_error": "In our tests of r²SCAN on three crystals like wurtzite, d₃₃ was 2 to 20% from the measured one, and a soft crystal's coefficients, or those whose electrons' and atoms' parts largely cancel, can be much further off."}, "notes": ["The coefficients are the independent ones of one domain, in Voigt's notation, with x along a and y in the plane of a and b. e is for a held strain, and d for a free crystal. Both change sign in the inverted crystal.", "The values leave out spin–orbit coupling.", "The remaining notes are on the crystal's structure and ground state.", "The gap in r²SCAN is typically 20 to 30% too narrow, by our tests.", "With spin–orbit coupling a gap in r²SCAN is usually too narrow, so it needn't be nearer the real one than the gap without."], "structure": {"cell": {"a": 8.527, "c": 5.088}, "sites": [["Tl", "6c", 0.0904, 0.3594, 0], ["P", "2b", "1/3", "2/3", 0.4871], ["O", "2b", "1/3", "2/3", 0.1794], ["O", "6c", 0.1383, 0.5374, 0.5829]], "relaxed_in": "r²SCAN", "starting_structure": "a calculated one from the Materials Project"}, "values": {"largest_longitudinal_e_C_per_m2": 0.38, "largest_longitudinal_d_pC_per_N": 8.3, "largest_shear_d_pC_per_N": 5.1, "size_of_hydrostatic_d_pC_per_N": 12.5, "largest_longitudinal_g_mV_m_per_N": 51.3, "largest_thickness_coupling_k2_percent": 2.2, "largest_shear_thickness_coupling_k2_percent": 0.4, "largest_clamped_film_e31f_C_per_m2": 0.17, "largest_harvesting_figure_GPa": 0.25, "e_C_per_m2": {"e14": -0.01, "e15": 0.02, "e31": -0.16, "e33": -0.38}, "d_pC_per_N": {"d14": -0.5, "d15": 1.4, "d31": -2.1, "d33": -8.3}, "elastic_constants_GPa": {"C11": 21.0, "C12": 3.9, "C13": 12.4, "C33": 38.9, "C44": 16.4}}, "ground_state": {"method": "r²SCAN", "program": "dft", "energy_above_hull_meV_per_atom": 0, "magnetic_order": "none"}, "notes_on_the_results": {"notes": ["The longitudinal e is largest in size along c, at −0.38 C/m². Of that, +0.59 comes from the electrons with the atoms held, and −0.97 from the atoms' shifts, to which the vibration at 101 cm⁻¹ (53% Tl and 38% O, by kinetic energy) gives −0.61.", "A plate's most nearly longitudinal thickness vibration has a coupling k² of up to 2.2%, with the plate's normal along c. Along it, the static permittivity with the cell held is 17.8, and the stiffness against stretching is 39 GPa. A shear thickness vibration's k² is up to 0.4%, with the normal along any direction 31° from c. Its motion is along (x, y, z) = (0.87, 0.00, −0.49) if the normal lies between x and z, with an e of 0.08 C/m² in size and a stiffness at zero field of 10.4 GPa. The static permittivity along that normal is 15.9.", "In a film that its substrate holds in the plane, the transverse coefficient e₃₁,f, which is the charge on its faces for a stretch in the plane, is up to 0.17 C/m² in size, with the film's normal along any direction 53° from c. With that normal, e₃₁,f is −0.17 C/m² for a stretch along (x, y, z) = (−0.60, 0.03, 0.80) if the normal lies between x and z, against −0.06 for one across that. Of the −0.17, +0.30 comes from the electrons with the atoms held, and −0.47 from the atoms' shifts, to which the vibration at 101 cm⁻¹ (53% Tl and 38% O, by kinetic energy) gives −0.36. The harvesting figure e₃₁,f²/ε is up to 0.25 GPa, with the normal along any direction 55° from c, where the film's relative permittivity is 12.9.", "In size, the largest longitudinal d is 8.3 pC/N, along c. The largest voltage coefficient g of a plate with electrodes on its faces, which is d over the free crystal's permittivity, both along its normal, is 51.3 mV m/N, along c. The largest shear coefficient of any cut is 5.1 pC/N in size, with the field along any direction 33° from c, and the shear in a plane that contains the field. The hydrostatic coefficient, which is the polarisation that an equal pressure on all sides gives, is 12.5 pC/N in size. The least principal strain coefficient for a field along the polar axis is too unsure to count as a result, since a small error in the forces would change it by more than a quarter. The smaller entries of d are as uncertain, though the largest is firm.", "Those oversensitive figures came out as follows: the least principal strain coefficient 2.1 pC/N."]}, "run_times": {"this_property": ["r²SCAN DFPT Γ-point phonons, permittivity and Born charges with their ground state (16 atoms, 45 k-points, further k-points of its own for the field's response): 36 s on 16 vCPUs (AMD EPYC).", "r²SCAN single point with Berry-phase polarisation, 5 runs (16 atoms, 45 k-points): 13 to 25 s each on 4 vCPUs (AMD EPYC), summing to 88 s.", "Together these used 15 vCPU-minutes."]}}